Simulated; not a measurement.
{"formula": "SrTiO3", "space_group": "Imma", "property": "band gap", "method": {"name": "HSE06, without phonons or spin–orbit coupling, but for the values that name the coupling", "program": "dft", "known_error": "In our tests on 25 oxides of early transition metals to which it gave 2 to 4 eV, HSE06 missed the measured gap, mostly an edge of absorption, by 0.4 eV on average, and was usually too wide."}, "structure": {"cell": {"a": 5.522, "b": 7.805, "c": 5.53}, "sites": [["Sr", "4e", 0, 0.25, 0.5003], ["Ti", "4a", 0, 0, 0], ["O", "4e", 0, 0.25, 0.0228], ["O", "8g", 0.25, 0.5115, 0.25]], "relaxed_in": "r²SCAN", "starting_structure": "a calculated one from the Open Quantum Materials Database"}, "values": {"band_gap_eV": 3.38, "gap_type": "direct", "valence_top_at": "Γ", "conduction_bottom_at": "Γ", "least_direct_gap_eV": 3.38, "band_gap_with_spin_orbit_eV": 3.36}, "measured": ["The measured band gap is 3.25 eV, at an unstated temperature, for the crystal whose published structure has space group Pm-3m (quoted by Ricca and Aschauer, arXiv:2202.01073, 2022).", "The measured least direct gap is 3.77 eV, at 300 K, by spectroscopic ellipsometry, on a single crystal, for the crystal whose published structure has space group Pm-3m (Rössle et al., arXiv:1309.1245, 2013).", "A measured gap includes the effects of vibrations and of spin–orbit coupling, which usually narrow it, and an optical one is lower again by the exciton's binding. Where the gap is indirect, a value that isn't said to be direct or indirect may be the lowest direct gap.", "Measured on SrTiO3 (cubic perovskite, Pm-3m): band gap 3.2 eV.", "Measured on SrTiO3 (cubic perovskite, Pm-3m): band gap 3.1 eV.", "Measured on SrTiO3 (Pm-3m): smallest direct gap 3.85 eV (spectroscopic ellipsometry at room temperature)."], "ground_state": {"method": "r²SCAN", "program": "dft", "energy_above_hull_meV_per_atom": 0, "band_gap_eV": 2.31, "magnetic_order": "none"}, "notes_on_the_results": {"notes": ["The gap with spin–orbit coupling is HSE06's, less the 0.02 eV that the coupling takes from the gap in r²SCAN on this structure.", "The remaining notes are on the crystal's structure and ground state.", "The crystal's relaxation began in space group Pnma with 20 atoms in the primitive cell, and ended within 0.03 Å of the higher symmetry of space group Imma."]}, "run_times": {"this_property": ["HSE06 single point with band energies (10 atoms, 4×4×4 k-mesh, bands at 4 k-points): 13 s on 16 vCPUs (AMD EPYC).", "r²SCAN+SOC single point with band energies (10 atoms, 4×4×4 k-mesh, with a search for the band edges over many further k-points): 5 s on 16 vCPUs (AMD EPYC).", "Together these used 4.8 vCPU-minutes.", "Of these, the runs added for a study of the band edges with spin–orbit coupling (methods run: r²SCAN+SOC) used 80 vCPU-seconds.", "A calculation may also rest on runs that weren't added for it."]}}